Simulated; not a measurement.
{"formula": "BaCoF5", "space_group": "C2/m", "property": "magnetic ground state among collinear orders", "method": {"name": "r²SCAN+U (U = 2.3 eV on Co)", "program": "dft", "known_error": "On oxides and halides with a U in our tests, it told rightly whether a magnet has a net moment or is an antiferromagnet in 158 of 184, missed measured ordered moments by 0.3 μB on average, and gave an order to 10 of 11 that really have none. Its competing phases and elements may have used any of our builds. Put on one zero, their energies agreed within 0.13 meV per atom in nine of ten, but about one magnetic run in fifty ended in another state."}, "notes": ["The moments are spins alone, and a site's is that within a sphere whose radius is about 0.4 of its atom's shortest bond.", "A label such as F3 counts that element's sites, in the structure's order.", "In our tests on five chlorides and bromides, the gap in r²SCAN with a U was up to 1.5 eV too narrow. We have tested no fluoride, whose gap may be several eV too narrow.", "With a U, an order of the d orbitals can distort a crystal far more than it really does."], "caution": "Some of these results are doubtful; see the notes after them.", "values": {"magnetic_order": "antiferromagnetic", "kind_of_order_is_decided_in_this_method": true, "net_moment_μB_per_formula_unit": 0.0, "site_moments_μB": {"Co": [3.08, -3.08], "F3": [0.16, -0.16], "F2": [0.09, -0.09]}, "list_of_orders_from_another_structure_or_filling": [{"order": "the ground state's order (spins opposed in all of the Co–Co pairs at 4.05 Å, half at 5.59 Å and all at 5.87 Å)", "energy_meV_per_magnetic_atom": -56}, {"order": "spins opposed in all of the Co–Co pairs at 4.05 Å, half at 5.59 Å and none at 5.87 Å", "energy_meV_per_magnetic_atom": -55}, {"order": "spins opposed in none of the Co–Co pairs at 4.05 Å, half at 5.59 Å and all at 5.87 Å", "energy_meV_per_magnetic_atom": -0.7}, {"order": "parallel spins", "energy_meV_per_magnetic_atom": 0}]}, "structure": {"cell": {"a": 8.624, "b": 4.048, "c": 5.867, "beta": 109.99}, "sites": [["Ba", "2a", 0, 0, 0], ["Co", "2d", 0, 0.5, 0.5], ["F", "2c", 0, 0, 0.5], ["F", "4i", 0.3388, 0, 0.1737], ["F", "4i", 0.3549, 0, 0.666]], "relaxed_in": "r²SCAN+U (U = 2.3 eV on Co)", "starting_structure": "a calculated one from the Alexandria database"}, "ground_state": {"method": "r²SCAN+U", "program": "dft", "energy_above_hull_meV_per_atom": 36}, "notes_on_the_results": {"notes": ["By their coarse meshes of k-points, the list's energies can be several meV off.", "The runs in the list of orders had another structure, spin state or filling of the orbitals than the ground state, so their energies don't measure the coupling of its spins.", "The crystal's relaxation began in space group C2/c with 14 atoms in the primitive cell, and ended within 0.03 Å of the higher symmetry of space group C2/m.", "The crystal lies 36 meV per atom above another structure of this formula, one built by analogy with a form of BaMnF₅, in space group P2_12_12_1.", "Spins are opposed in all of the Co–Co pairs at 4.05 Å and in half at 4.76 Å. The spins form alternating (−1 1 1) layers, 3.3 Å apart. The pairs that F bridges at over 140° are Co–F–Co at 4.05 Å (180°), all opposed.", "This is the lowest state found from 21 collinear starts. The list's distances and energies, per Co, are from rougher runs with fewer k-points, on one structure from earlier in the search, far from the final one. With the two compared states relaxed and with the full k-points, this state lies 55 meV per Co below parallel spins. The list leaves out further states, from +0.1 up.", "Parallel spins gain 176 meV per Co by a distortion that changes the crystal's symmetry, to which an opposed order led, and the comparison allows for that.", "The electrons with a U may settle in several states, and this is the lowest that a search found in this cell. The orbitals with a U have less symmetry than the starting structure, and the atoms were free to follow."]}}